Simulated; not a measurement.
{"formula": "C15H17N3O3S", "space_group": "P-1", "property": "Bader charges", "method": {"name": "r²SCAN+rVV10, with Bader's analysis of the density", "program": "our DFT code", "known_error": "In our tests on over 100 crystals, our DFT code's and VASP's mean charges of an element differed by 0.01 e in the median, and by about 0.3 e at most, in perchlorates, where our DFT code's match a calculation with all the electrons."}, "notes": ["Sites are numbered by element in the order of the structure's list, and are given only where an element's atoms differ by 0.05 e or more.", "A Bader charge is not an oxidation state: in a salt it's usually smaller, and in an alloy it also counts how the atoms share the space.", "Our own script averages the atoms' charges, and gives any maximum of the density on a bond between two like atoms of a non-metal or metalloid to those atoms.", "The remaining notes are on the crystal's structure and ground state.", "In a crystal of molecules, the gap in r²SCAN+rVV10 was typically 35 to 45% narrower than by G₀W₀ in our tests."], "values": {"mean_charges_e": {"C": 0.32, "H": 0.1, "O": -1.18, "N": -0.98, "S": -0.08}, "charges_of_unlike_sites_e": {"C1": -0.01, "C2": 0.49, "C3": 0.04, "C4": 0.78, "C5": 0.39, "C6": -0.03, "C7": 0.01, "C8": -0.02, "C9": 0.02, "C10": 1.52, "C11": 0.56, "C12": 0.0, "C13": -0.06, "C14": 0.7, "C15": 0.44, "H1": 0.0, "H2": 0.03, "H3": 0.02, "H4": 0.08, "H5": 0.07, "H6": 0.04, "H7": 0.04, "H8": 0.48, "H9": 0.5, "H10": 0.07, "H11": 0.06, "H12": 0.06, "H13": 0.05, "H14": 0.06, "H15": 0.07, "H16": 0.04, "H17": 0.1, "O1": -1.16, "O2": -1.22, "O3": -1.16, "N1": -1.31, "N2": -0.85, "N3": -0.8}, "mean_basin_volumes_Å3": {"C": 9.0, "H": 6.0, "O": 15.5, "N": 12.6, "S": 30.9}}, "structure": {"cell": {"a": 7.512, "b": 7.816, "c": 13.033, "alpha": 87.01, "beta": 87.03, "gamma": 67.58}, "sites": [["C", "2i", 0.0065, 0.3588, 0.4024], ["C", "2i", 0.0196, 0.7986, 0.3069], ["C", "2i", 0.0478, 0.6926, 0.2198], ["C", "2i", 0.0524, 0.1459, 0.1506], ["C", "2i", 0.0755, 0.6794, 0.6933], ["C", "2i", 0.1146, 0.2841, 0.8378], ["C", "2i", 0.1696, 0.7879, 0.3681], ["C", "2i", 0.2363, 0.5669, 0.1968], ["C", "2i", 0.2972, 0.1653, 0.8107], ["C", "2i", 0.3251, 0.0568, 0.7186], ["C", "2i", 0.3546, 0.6636, 0.3424], ["C", "2i", 0.387, 0.5506, 0.257], ["C", "2i", 0.4424, 0.2788, 0.9546], ["C", "2i", 0.4621, 0.1464, 0.8718], ["C", "2i", 0.4821, 0.7493, 0.4853], ["H", "2i", 0.0879, 0.2307, 0.4452], ["H", "2i", 0.1102, 0.5557, 0.5472], ["H", "2i", 0.1024, 0.432, 0.3828], ["H", "2i", 0.0907, 0.3644, 0.9062], ["H", "2i", 0.1395, 0.8751, 0.4336], ["H", "2i", 0.1599, 0.5498, 0.7336], ["H", "2i", 0.1734, 0.7513, 0.6743], ["H", "2i", 0.1984, 0.9578, 0.0401], ["H", "2i", 0.2185, 0.1564, 0.263], ["H", "2i", 0.2608, 0.4814, 0.1306], ["H", "2i", 0.3284, 0.4135, 0.9396], ["H", "2i", 0.4143, 0.2238, 0.0299], ["H", "2i", 0.3883, 0.7142, 0.542], ["H", "2i", 0.3765, 0.2879, 0.4832], ["H", "2i", 0.4231, 0.8971, 0.4652], ["H", "2i", 0.4239, 0.6981, 0.0414], ["H", "2i", 0.4687, 0.5475, 0.7608], ["O", "2i", 0.1599, 0.0839, 0.6646], ["O", "2i", 0.4722, 0.9478, 0.6806], ["O", "2i", 0.489, 0.3577, 0.6045], ["N", "2i", 0.0798, 0.2074, 0.2395], ["N", "2i", 0.2148, 0.0239, 0.1032], ["N", "2i", 0.3794, 0.9883, 0.1518], ["S", "2i", 0.1652, 0.7896, 0.9015]], "relaxed_in": "r²SCAN+rVV10", "starting_structure": "a measured one from the Crystallography Open Database"}, "ground_state": {"method": "r²SCAN+rVV10", "program": "our DFT code", "energy_above_hull_meV_per_atom": 220, "magnetic_order": "none"}, "notes_on_the_results": {"notes": ["The remaining notes are on the crystal's structure and ground state.", "Its volume ends 7% smaller than in the measured structure from which it began. The calculation leaves out thermal and zero-point expansion."]}, "run_times": {"this_property": ["Our DFT code, r²SCAN+rVV10 single point with Bader charges (78 atoms, 60 k-points): 51 s on 16 vCPUs (AMD EPYC)."]}}